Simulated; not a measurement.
{"formula": "Sr6RhIr", "space_group": "Amm2", "property": "optical response and colour of a metal", "method": {"name": "r²SCAN+rVV10", "program": "dft", "known_error": "In our tests on 21 metals, its reflectance near 633 nm missed the measured one by 4 percentage points in the median, but by 19 to 28 in copper, TiN and AuAl₂, and in an earlier test by 38 in VN."}, "notes": ["The spectrum is that of independent particles, without local fields or spin–orbit coupling. The free electrons' damping isn't calculated, but taken as 0.1 eV. The transitions between bands are smeared by 0.1 eV, and their lifetimes, which would smooth peaks and dips, are left out.", "A reflectance is a flat surface's at normal incidence, and the colour is that of its mirror reflection in daylight. They and ε are means over polarisations. The film is free-standing and has that mean ε, and the sunlight is AM1.5G. The sphere is far smaller than the wavelength, and a value for a range is a mean over photon energy.", "Local fields would change ε most for light polarised perpendicular to its layers.", "The lowest plasmon is taken as the first energy at which ε₁ rises through zero with an ε₂ under 2, or under 5 if that zero is sharp. The strongest peak of energy loss can lie far higher."], "structure": {"cell": {"a": 9.902, "b": 4.255, "c": 13.741}, "sites": [["Sr", "2a", 0, 0, 0], ["Sr", "2b", 0.5, 0, 0.1767], ["Sr", "4c", 0.1805, 0, 0.7409], ["Sr", "4c", 0.3241, 0, 0.4346], ["Rh", "2a", 0, 0, 0.3461], ["Ir", "2b", 0.5, 0, 0.8294]], "relaxed_in": "r²SCAN+rVV10", "starting_structure": "a calculated one from the Open Quantum Materials Database"}, "values": {"unscreened_plasma_energy_of_free_electrons_eV": 2.55, "least_unscreened_plasma_energy_over_polarisations_eV": 2.02, "polarisation_of_plasmon_and_onset": "along b", "lowest_plasmon_eV": 6.1, "interband_onset_eV": null, "reflectance_percent": {"450 nm": 48, "550 nm": 49, "633 nm": 51, "650 nm": 52}, "permittivity_at_633_nm": {"ε1": -2.8, "ε2": 13}, "interband_ε2": {"0.5 eV": 34, "0.75 eV": 28, "1 eV": 22, "1.25 eV": 18, "1.5 eV": 16, "2 eV": 12, "3 eV": 7.0, "5 eV": 2.3}, "plasmonic_quality_−ε1/ε2_at_633_nm": 0.22, "colour_CIELAB": {"L*": 76, "a*": 2, "b*": 2, "C*": 3}, "sunlight_absorbed_by_an_opaque_piece_percent": 48, "daylight_through_a_10_nm_film_percent": 39, "width_of_hyperbolic_range_eV": 0.0, "absorption_of_a_small_sphere_in_water_um2_per_um3": {"400 to 700 nm": 29, "700 to 1350 nm": 8.1}, "mean_interband_ε2_from_800_to_2500_nm": 22}, "ground_state": {"method": "r²SCAN+rVV10", "program": "dft", "energy_above_hull_meV_per_atom": 31, "magnetic_order": "none"}, "notes_on_the_results": {"notes": ["The free electrons' plasma energy is 2.55 eV (2.0 along a, 3.1 along b and 2.5 along c). The plasmon is given for light polarised along b, where the crystal conducts best. That polarisation's ε₁ first rises through zero at 1.33 eV, but with an ε₂ of 13 that is too damped to count as a plasmon. The lowest zero that is sharp, or has little loss, is the plasmon at 6.10 eV. By axis, the lowest plasmons are: 6.30 eV (a zero at 0.33 eV is too damped) along a, 6.10 eV (a zero at 1.33 eV is too damped) along b and 5.77 eV along c.", "Up to 8 eV, the mean ε₂ of the transitions between bands has a local peak of 2.0 at 6.6 eV. For light polarised along b, the ε₂ of the transitions between bands is already over 1 at 0.3 eV, the lowest energy that is looked at, so no onset is given. A clear window, in which it stays under 1 just above the plasmon, is looked for only where the plasmon lies under 5 eV.", "At 633 nm, by axis, ε is −3.9 + 17i along a, −0.06 + 11i along b and −4.5 + 11i along c. Depending on the polarisation, it reflects 56% along a, 44% along b and 54% along c, a contrast of 11 points by the unrounded values.", "Between 0.5 and 5 eV, a small sphere of it in water absorbs with its most prominent peak at 4.96 eV, where its cross-section for each volume is 122 μm² per μm³ and ε is −2.1 + 2.6i for the polarisation that absorbs most. The sphere's plasmon needs ε₁ near −3.5 and a small ε₂.", "From 0.63 eV to 1.82 eV, ε₁ is negative for one polarisation and positive for another, and that is the widest of several such stretches. But to count as hyperbolic it has to be larger in size than ε₂ in both, and no such range is 0.05 eV wide. Within that stretch it comes nearest at 1.20 eV, where ε is 6.0 + 20i along a, −2.0 + 14i along b and −6.5 + 20i along c."]}, "run_times": {"this_property": ["r²SCAN+rVV10 single point with independent-particle optics (8 atoms, 240 k-points, 120-point k-mesh for the optics, 165 bands, k·p interpolation between the k-points): 2.2 min on 4 vCPUs (AMD EPYC)."]}}